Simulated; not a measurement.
{"formula": "BaF2", "space_group": "Fm-3m", "property": "an insulator's onset of absorption, refractive index and limiting solar efficiency", "method": {"name": "an absorption spectrum, starting from the crystal as relaxed in r²SCAN", "program": "dft", "settings": {"gap": "G0W0", "wavelength": 589, "thickness": 500}, "run_in": "r²SCAN", "by_quantity": ["optical gap: r²SCAN with independent particles and G₀W₀'s gap, where absorption reaches 1 per μm; by direct transitions alone, 0.12 eV above the indirect gap", "band gap: G₀W₀ from r²SCAN", "birefringence: r²SCAN with independent particles and G₀W₀'s gap, at 589 nm; in size", "birefringence: r²SCAN with independent particles and G₀W₀'s gap, at long wavelengths; in size", "electronic permittivity: r²SCAN with independent particles and G₀W₀'s gap", "refractive index: r²SCAN with independent particles and G₀W₀'s gap, at 589 nm", "refractive index: r²SCAN with independent particles and G₀W₀'s gap, at long wavelengths"], "in_general": "Direct transitions are summed as independent particles, usually on r²SCAN's bands, and all are moved by one shift, to the chosen method's least direct gap. Excitons, local fields, phonons and spin–orbit coupling are left out. Abbe numbers are typically a quarter too high, and absorption near the edge is often only half the measured. The DFT code gives the shifted dielectric function and the gap's transitions, from few k-points, since it interpolates by k·p theory. Our own scripts work out the absorption, indices, Kane energy and a film's limiting efficiency under NREL's ASTM G173 spectrum.", "caveats": ["A shift to G₀W₀'s gap, with no excitons to draw the absorption back down, tends to make the index and its dispersion too low, most where the gap is wide."]}, "notes": ["A shift to G₀W₀'s gap, with no excitons to draw the absorption back down, tends to make the index and its dispersion too low, most where the gap is wide. Our tests of the index and the Abbe number were with HSE06's gap."], "structure": {"cell": {"a": 6.195}, "sites": [["Ba", "4a", 0, 0, 0], ["F", "8c", 0.25, 0.25, 0.25]], "relaxed_in": "r²SCAN", "starting_structure": "a measured one from the Crystallography Open Database"}, "values": {"photon_energy_at_which_absorption_reaches_1_per_μm_in_eV": "10.57 (by direct transitions alone, 0.12 eV above the indirect gap)", "height_of_the_onset_of_absorption_above_the_band_gap_in_eV": 0.12, "Kane_energy_of_the_transition_across_the_least_direct_gap_in_eV": 6.23, "spread_of_the_onset_of_absorption_between_polarisations_in_eV": 0, "absorption_coefficient_at_589_nm_in_per_μm": 0, "limiting_solar_efficiency_of_a_film_500_nm_thick_in_%": 0, "refractive_index_at_589_nm": 1.47, "refractive_index_at_589_nm_if_that_lies_below_the_direct_gap": 1.47, "long-wave_refractive_index_by_independent_particles": 1.46, "electronic_permittivity_by_independent_particles": 2.14, "birefringence_at_589_nm": 0, "birefringence_at_589_nm_if_that_lies_below_the_direct_gap": 0, "long-wave_birefringence_by_independent_particles": 0, "Abbe_number": 117.4, "band_gap_by_G₀W₀_to_which_the_spectrum_is_moved_in_eV": 10.45}, "notes_on_the_results": {"notes": ["Optical spectrum by independent particles, in the DFT code with r²SCAN, without excitons, local fields, phonons or spin–orbit coupling. Every transition is moved up by 3.05 eV, which makes the least direct gap the same as in G₀W₀ from r²SCAN, 10.56 eV. The band gap in G₀W₀ from r²SCAN is 10.45 eV, and without phonons nothing is absorbed between the two.", "The transition across r²SCAN's least direct gap, at Γ, is allowed: its Kane energy 2|p|²/m is 6.23 eV, as a mean over polarisations. That is summed over the 3 transitions within about 0.03 eV of the lowest.", "Averaged over polarisations, absorption reaches 1 per μm (10⁴ cm⁻¹) at 10.57 eV, which is 0.12 eV above the band gap of 10.45 eV, and 10 per μm at 11.04 eV. At 589 nm (2.10 eV) there is none.", "Up to 18 eV, the mean ε₂ has peaks of 1.6 at 12.4 eV, 4.6 at 13.7 eV, 3.1 at 15.8 eV and 2.2 at 16.7 eV.", "With the ions held, the mean permittivity is 2.14 in the static limit, for a long-wave index of 1.46. At 589 nm the refractive index is 1.47. The index rises by 0.0040 from 656 to 486 nm, for an Abbe number of 117.4.", "So wide a gap takes little sunlight: a film 500 nm thick would have a limiting efficiency of 0.0%."]}, "run_times": {"this_calculation": ["G₀W₀@r²SCAN quasiparticle energies with their ground state, 6 runs (3 atoms): from 2 s (2×2×2 k-mesh, 147 bands, 100 eV screening cutoff) to 5.1 min (2×2×2 k-mesh, 1,995 bands, 600 eV screening cutoff) on 4 vCPUs, summing to 7.7 min.", "r²SCAN single point with independent-particle optics, 2 runs (3 atoms, 7×7×7 k-mesh): 3 s (1 k-point for the optics, 15 empty bands) and 32 s (20 empty bands) on 4 vCPUs.", "Together these used 33 vCPU-minutes."]}}